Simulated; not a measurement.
{"formula": "Ag5IF4", "space_group": "C2/m", "property": "electric field gradients and quadrupole couplings", "method": {"name": "r²SCAN", "program": "dft", "known_error": "In our tests on 74 crystals, 83 quadrupole couplings of various elements lay typically 10% from the measured ones, and within 25% four times in five, though small ones can be far off."}, "notes": ["The gradients are for atoms at rest. Vzz is the tensor's principal value of largest size. A coupling is the size of eQVzz/h, for the isotope's tabulated quadrupole moment Q (Stone, IAEA, INDC(NDS)-0833, 2021). A site's number counts its element's sites in the structure's order.", "Spin–orbit coupling is left out, which can move the gradients at and beside I. In our tests it moved some heavy elements' by next to nothing, and Bi's in Bi₂Se₃ by over half.", "The remaining notes are on the crystal's structure and ground state.", "r²SCAN puts Cu's and Ag's filled d levels too high, so such a compound's gap is typically 1 to 2 eV too narrow, and can close."], "structure": {"cell": {"a": 9.719, "b": 4.046, "c": 9.72, "beta": 119.98}, "sites": [["Ag", "2a", 0, 0, 0], ["Ag", "4i", 0.2094, 0, 0.8373], ["Ag", "4i", 0.3594, 0, 0.626], ["I", "2c", 0, 0, 0.5], ["F", "4i", 0.173, 0, 0.2561], ["F", "4i", 0.3985, 0, 0.1086]], "relaxed_in": "r²SCAN", "starting_structure": "a calculated one from the Alexandria database"}, "values": {"sites": {"Ag1": {"Vzz_1e21_V_per_m2": -11.6, "asymmetry": 0.55}, "Ag2": {"Vzz_1e21_V_per_m2": 6.42, "asymmetry": 0.07}, "Ag3": {"Vzz_1e21_V_per_m2": -3.59, "asymmetry": 0.51}, "I": {"Vzz_1e21_V_per_m2": -24.9, "asymmetry": 0.42, "Vzz_axis": "along b", "isotope": "127I", "quadrupole_coupling_size_MHz": 415, "highest_NQR_line_MHz": 121}, "F1": {"Vzz_1e21_V_per_m2": -5.26, "asymmetry": 0.45}, "F2": {"Vzz_1e21_V_per_m2": -2.96, "asymmetry": 0.67}}}, "ground_state": {"method": "r²SCAN", "program": "dft", "energy_above_hull_meV_per_atom": 10, "magnetic_order": "none"}, "notes_on_the_results": {"notes": ["By Löwdin's projections, I's p orbital along the axis of Vzz holds 1.85 electrons, and the two across it 1.73 each on average. These counts move charge from anions to cations, so they compare only between sites with like neighbours, and to about 0.03 electron. In our tests an imbalance of under 0.2 electron followed the gradient poorly."]}, "run_times": {"this_property": ["r²SCAN single point with electric field gradients (10 atoms, 288 k-points): 32 s on 4 vCPUs (Intel Xeon).", "r²SCAN single point (10 atoms, 288 k-points): 41 s on 4 vCPUs (Intel Xeon).", "Together these used 4.9 vCPU-minutes."]}}